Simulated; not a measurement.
{"formula": "CaGa2S4", "space_group": "Fddd", "property": "point defect", "of": {"defect": "Si on Ga's site", "site": ["Ga", "32h", 0.1243, 0.2617, 0.7507]}, "method": {"name": "r²SCAN supercell at one k-point, searched from several starting structures in PBEsol, corrected for its size, and set against HSE06's band edges", "program": "VASP 6.6.1, with our DFT code for the band edges and the permittivity, and pydefect 0.10.1 for the correction"}, "notes": ["Charges from +1 to −1 were calculated, in a supercell of 56 atoms whose images lie 11.8 Å apart. There, at one mean-value k-point, away from Γ, VASP relaxed twelve defect structures with PBEsol, and then, with r²SCAN, the best at each charge that the defect held. A relaxation stops, often at its first step in the second functional, once it is predicted to gain under 4 meV more in the first or 8 meV in the second, and that gain is counted. One that runs out of steps may have up to 50 meV left. The size correction (after Kumagai and Oba) uses a static permittivity of 8.9 to 11.3 by axis. Of two sites it is on the one that is lowest at a charge of +1, by 0.01 eV in PBEsol. Its other charges were started only there, and on another site its levels may differ.", "The remaining notes are on the crystal's structure and ground state.", "The gap in r²SCAN is typically 20 to 30% too narrow, by our tests."], "caution": "Some of these results are doubtful; see the notes after them.", "values": {"host_band_gap_eV": 3.95, "stable_charges": null, "transition_levels": [{"charges": "+1/0", "above_valence_band_eV": null, "below_conduction_band_eV": null}, {"charges": "0/-1", "above_valence_band_eV": null, "below_conduction_band_eV": null}], "formation_energy_with_fermi_level_at_valence_band_top_eV": {"+1": -1.69, "0": null, "-1": 4.86}, "formation_energy_with_fermi_level_in_mid_gap_eV": 0.29, "growth_for_these_energies": {"favours_the_defect": "most", "chemical_potentials_from_elements_at_0_K_eV": {"Si": -0.15, "Ga": -0.49}, "in_equilibrium_with": ["solid GaS from the Materials Project", "solid SiS₂ from the Materials Project", "solid Ca₂SiS₄ from the Materials Project"]}, "unpaired_electrons": {"+1": 0, "0": 1, "-1": 0}}, "structure": {"origin_choice": 2, "cell": {"a": 12.15, "b": 20.129, "c": 20.23}, "sites": [["Ca", "8a", 0.125, 0.125, 0.125], ["Ca", "8b", 0.125, 0.125, 0.625], ["Ca", "16g", 0.125, 0.125, 0.3728], ["Ga", "32h", 0.0861, 0.3043, 0.2498], ["Ga", "32h", 0.1243, 0.2617, 0.7507], ["S", "32h", 0.0008, 0.3439, 0.4986], ["S", "32h", 0.0015, 0.2502, 0.6653], ["S", "32h", 0.0014, 0.0002, 0.9147], ["S", "32h", 0.0158, 0.0814, 0.7512]], "relaxed_in": "r²SCAN", "starting_structure": "a calculated one from the Materials Project"}, "ground_state": {"method": "r²SCAN", "program": "our DFT code", "energy_above_hull_meV_per_atom": 0, "magnetic_order": "none"}, "notes_on_the_results": {"notes": ["Aligned by the mean electrostatic potential, HSE06's valence-band top lies 0.39 eV below r²SCAN's, and its conduction-band bottom 0.34 eV above r²SCAN's, whose gap is 3.22 eV with the supercell's settings. Unless it is said below, a deep level stays put while those edges move, so its depth changes by that edge's shift.", "The charges' crossing (+1/−1) lies 3.27 eV above the valence-band top.", "At a charge of +1, it has 4 S at 2.11 to 2.15 Å, where Ga had 4 S at 2.25 to 2.30 Å. At a charge of −1, it has 4 S at 2.32 to 2.76 Å, where Ga had 4 S at 2.25 to 2.30 Å, and lies 0.5 Å off the site, and one S atom has moved 0.7 Å away from the defect's site. At a charge of 0 the defect has the localised electron. 41% of its orbital is on one Ga, with 43% in all on four S nearby. The Ga's 4 bonds to S, of 2.23 to 2.34 Å, lengthen by between 0.12 and 0.20 Å.", "The following capture's numbers are only for information, and aren't settled, since the energy of one of its two charges isn't. At a charge of 0 the defect can capture a hole from the valence-band top, which frees 3.14 eV. The atoms then move, by 3.2 amu^½ Å in mass-weighted distance, and give 0.87 eV to phonons, so the emission peaks at 2.27 eV. Of that relaxation, 0.20 eV is the correction for the cell's size, mostly for the ions' polarisation beyond it. The motion and its forces are only those within the cell. By the forces that set off that motion, the phonons' mean energy is 32 meV, and so the Huang–Rhys factor is 28. That makes the band 0.39 eV wide at half its height in the cold, and 0.53 eV at 300 K. The two states' parabolas cross 1.5 eV up, which is the classical barrier to capture without light. Any error in HSE06's gap passes into these energies.", "At a charge of 0 the electron is loosely trapped. In our tests such ones came out up to 1.1 eV deeper than in HSE06, so that charge's energy and levels aren't settled.", "These numbers aren't settled, and are only for information. The charges that came out stable are +1, 0 and −1. With the Fermi level at the valence-band top, the formation energy came out at 1.46 eV at a charge of 0. A localised carrier's energy is from an orbital of the distorted cell without it, and moves with its band edge from r²SCAN to HSE06. Counted from the valence-band top, the runs put the level (+1/0) at 3.14 eV and the level (0/−1) at 3.40 eV.", "With the Fermi level less than 1.69 eV above the valence-band top its energy is below zero, so it would form until it had pushed the Fermi level back.", "Only the nearest neighbours are listed, so longer bonds may be left out. HSE06 often makes so wide a gap too narrow, by a few tenths of an eV or, in the widest, by over 2 eV, so levels may lie further from one edge or both than is given, and one just inside the true gap may be missed. The edges' error also passes into the formation energies of charged states, and of those with a shallow or localised carrier."], "on_the_method": {"known_error": "Twenty donors' levels were 0.15 eV from measured ones on average, but the seven deeper than 0.1 eV were 0.4 off and the worst 1.4; formation energies were 0.5 eV off for Schottky and Frenkel pairs, nearly all in halides, and a like calculation of neutral oxygen vacancies was 0.8 eV off."}}, "run_times": {"this_property": ["Our DFT code, r²SCAN single point (56 atoms, 2×2×2 k-mesh): 32 s on 4 vCPUs (AMD EPYC).", "Our DFT code, HSE06 single point with band energies (56 atoms, 4 k-points, bands at 4 k-points): 9.2 min on 32 vCPUs (AMD EPYC).", "Our DFT code, r²SCAN single point with band energies (56 atoms, 3×3×3 k-mesh, bands at 4 k-points): 23 s on 16 vCPUs (AMD EPYC).", "Our DFT code, r²SCAN DFPT Γ-point phonons, permittivity and Born charges with their ground state (56 atoms, 2×2×2 k-mesh, further k-points of its own for the field's response): 4.0 min on 16 vCPUs (AMD EPYC).", "pydefect, finite-size charge corrections, 18 runs: 2 to 3 s each on 4 vCPUs (AMD EPYC), summing to 42 s.", "Its runs, timed or not, include those on the perfect crystal, and any on an element, but not those behind its hull of competing phases."]}}